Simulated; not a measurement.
{"reaction": "In(MeCp)3 → In(MeCp)2 + MeCp", "what": "Loss of MeCp from tris(methylcyclopentadienyl)indium as a radical, in the gas", "ligands": {"MeCp": "methylcyclopentadienyl"}, "about": "Each species is calculated as one uncharged molecule in vacuum, in its lowest form found, whatever its form in a real solid, liquid or vapour. Molecules are chosen to fill series, and some have never been made.", "series": ["Loss of MeCp from M(MeCp)3 as a radical, in the gas", "Loss of X from InX3 as a radical, in the gas"], "method": {"program": "The DFT code, in Gaussian basis sets, with all electrons and scalar relativity (X2C).", "structures": "Shapes, conformers and spins were searched with the learned potential OrbMol-v2. The lowest few of each spin were then relaxed in PBE0-D3(BJ), which also gave the harmonic vibrations. That used x2c-TZVPPall on C and H, and the energies' basis on other atoms.", "energies": "Single points on those structures, each with a search for lower electronic states, in x2c-TZVPPall (quadruple zeta from K on) with added diffuse functions, and with no counterpoise correction. Open shells are unrestricted, and so is a singlet where that lowers it. Each species has the spin that is lowest in ωB97M-V, which is the main method. ωB97M(2) is a double hybrid.", "CCSD(T)": "On restricted Hartree–Fock orbitals, in x2c-TZVPPall, plus MP2's change on going to x2c-QZVPPall with added diffuse functions. Hf to Hg instead have cc-pwCVTZ-PP and cc-pwCVQZ-PP, with core potentials. The valence is correlated, with any shells just under it, and the rest is frozen. It isn't extrapolated to a complete basis.", "thermal_terms": "An ideal gas at 1 bar, of rigid rotors with PBE0-D3(BJ)'s unscaled harmonic vibrations. The entropy of modes under about 100 cm⁻¹ is damped by Grimme's formula. Only one conformer counts, so entropies and free energies of floppy molecules are rough. All the methods share these terms, and the spin–orbit shift.", "charges_and_bond_orders": "Intrinsic charges and spin populations come from the DFT code's own form of intrinsic atomic orbitals, and bond orders are Wiberg–Mayer indices in similar orbitals.", "spin_orbit_coupling": "Its shift is that of self-consistent two-component PBE0, in a triple-zeta basis with spin–orbit core potentials on heavy atoms. A light degenerate radical has its first-order lowering instead, and a free F, Cl or Br atom has its hydride's shift plus that lowering (an atom's from the DFT code's built-in PBE atom)."}, "check_against_measurements": "This reaction counts as unchecked, as the check had too few cases like it. On 36 measured main-group bond enthalpies (nearly all to H, halogens or alkyls, and none of them to Ga or In), ωB97M-V is off by a mean of 10 kJ/mol (3.1%), and passes the marks that were set beforehand.", "check_of_the_search": "Of 139 random reactions that were searched again, with 2.5 times the effort and other random starts, 0 of 263 species and 2 of 32 saddles came out over 4 kJ/mol lower. The largest fall in a barrier was 41 kJ/mol (13%). The reaction enthalpies moved by a mean of 0.1 kJ/mol (0.04%). That leaves out 1 whose repeat hadn't ended.", "doubts": ["Some of these results are doubtful; see the notes after them."], "products_less_reactants": {"enthalpy_at_298_K_kJ_per_mol": {"ωB97M-V": 207.0, "PBE0-D3(BJ)": 193.7, "r²SCAN-D4": 178.8, "ωB97M(2)": 212.9, "CCSD(T)": 204.1}, "agreement": "The 5 values agree on its sign. They span 34 kJ/mol, or 17% of ωB97M-V's.", "its_parts_kJ_per_mol": {"ωB97M-V electronic energy": 218.7, "spin–orbit shift": 0.5, "PBE0-D3(BJ) zero-point energy": -13.7, "heating to 298 K": 1.6}, "PBE0-D3(BJ)_entropy_at_298_K_J_per_mol_K": 218, "ωB97M-V_Gibbs_energy_at_1_bar_kJ_per_mol": {"298 K": 142, "500 K": 95, "700 K": 49}, "D3(BJ)_dispersion's_part_of_PBE0's_value_kJ_per_mol": 31.4}, "the_broken_bond_in_PBE0-D3(BJ)": {"ligand": "MeCp", "binds": "by 1 of its 5 possible donor atoms", "distances_Å": {"In–C": [2.232, 2.691, 2.785, 3.297, 3.338]}, "sum_of_those_bonds'_orders": 0.88, "relaxed_force_constant_N_per_m": 130, "ligand's_intrinsic_charge_e": -0.35, "ligand's_Bader_charge_e": -0.44, "electronic_energy_to_part_the_unrelaxed_fragments_kJ_per_mol": 256, "their_relaxation_afterwards_kJ_per_mol": {"the rest": -18, "the ligand": -33}}, "ceilings_on_the_rate": {"method": "A rough ceiling, as no path was searched: the equilibrium constant, times the rate at which the two products would rejoin if every collision of hard spheres 5 Å across did so, and at most kT/h. A barrier to rejoining, a change of spin or the need to line up makes the real rate lower, perhaps by powers of ten. It's the forward rate alone, in the high-pressure limit, so a small molecule at a reactor's pressure can be far slower, and a surface far faster. The rates aren't checked against measurements, and an error of 10 kJ/mol changes one 8-fold at 300 °C. The methods share their entropies, whose error can be tenfold too, and isn't in the spread.", "200 °C": {"log10_of_the_rate_per_s": {"ωB97M-V": -1.5, "PBE0-D3(BJ)": -0.1, "r²SCAN-D4": 1.6, "ωB97M(2)": -2.2, "CCSD(T)": -1.2}, "spread_across_methods_in_powers_of_ten": 3.8, "in_ωB97M-V": {"set_by": "the products' parting", "ΔH_kJ_per_mol": 206, "log10_of_the_prefactor_of_exp(−ΔH/RT)_per_s": 21.2}}, "300 °C": {"log10_of_the_rate_per_s": {"ωB97M-V": 2.5, "PBE0-D3(BJ)": 3.7, "r²SCAN-D4": 5.1, "ωB97M(2)": 2.0, "CCSD(T)": 2.8}, "spread_across_methods_in_powers_of_ten": 3.1, "in_ωB97M-V": {"set_by": "the products' parting", "ΔH_kJ_per_mol": 205, "log10_of_the_prefactor_of_exp(−ΔH/RT)_per_s": 21.2}}, "400 °C": {"log10_of_the_rate_per_s": {"ωB97M-V": 5.3, "PBE0-D3(BJ)": 6.4, "r²SCAN-D4": 7.5, "ωB97M(2)": 4.9, "CCSD(T)": 5.6}, "spread_across_methods_in_powers_of_ten": 2.7, "in_ωB97M-V": {"set_by": "the products' parting", "ΔH_kJ_per_mol": 204, "log10_of_the_prefactor_of_exp(−ΔH/RT)_per_s": 21.2}}}, "species": [{"species": "In(MeCp)3", "name": "tris(methylcyclopentadienyl)indium", "formula": "C18H21In", "spin": "singlet", "starts_relaxed": {"by the learned potential": 40, "by DFT, until clearly higher": 4}, "in_PBE0-D3(BJ)": {"bonds_to_the_centre": [{"ligand": "MeCp", "count": 1, "binds": "by 1 of its 5 possible donor atoms", "distances_Å": {"In–C": [2.232, 2.691, 2.785, 3.297, 3.338]}, "sum_of_those_bonds'_orders": 0.88, "relaxed_force_constant_N_per_m": 130, "ligand's_intrinsic_charge_e": -0.35}, {"ligand": "MeCp", "count": 1, "binds": "by 1 of its 5 possible donor atoms", "distances_Å": {"In–C": [2.228, 2.722, 2.734, 3.294, 3.307]}, "sum_of_those_bonds'_orders": 0.89, "relaxed_force_constant_N_per_m": 136, "ligand's_intrinsic_charge_e": -0.35}, {"ligand": "MeCp", "count": 1, "binds": "by 2 of its 5 possible donor atoms", "distances_Å": {"In–C": [2.234, 2.625, 2.828, 3.267, 3.361]}, "sum_of_those_bonds'_orders": 0.91, "ligand's_intrinsic_charge_e": -0.33}], "angles_degrees": {"MeCp–In–MeCp": [110, 120, 125]}, "centre's_charge_e": {"intrinsic": 1.03, "Bader": 1.3}, "dipole_moment_D": 0.65, "highest_filled_level_eV": -5.98, "orbital_gap_eV": 4.72, "zero_point_energy_kJ_per_mol": 869.9, "entropy_at_298_K_J_per_mol_K": 627, "strongest_harmonic_infrared_bands_[cm⁻¹,km/mol]": [[379, 96], [748, 155], [828, 355], [841, 142], [3037, 98]], "atoms_Å": "In 0.000 0.000 0.000; C 0.936 -0.933 -3.065; C 0.026 -1.609 -2.273; C -1.339 -2.073 -2.654; C 0.678 -1.873 -1.007; C 2.034 -1.360 -1.120; C 2.160 -0.781 -2.365; H 0.735 -0.565 -4.063; H -2.073 -1.888 -1.865; H -1.684 -1.574 -3.560; H -1.349 -3.150 -2.848; H 0.382 -2.664 -0.327; H 2.800 -1.463 -0.365; H 3.037 -0.270 -2.737; C 0.229 1.966 -1.024; C -1.200 2.215 -1.031; C -2.129 1.849 -2.140; C -1.491 2.935 0.115; C -0.296 3.186 0.835; C 0.763 2.621 0.155; H 0.805 1.740 -1.916; H -2.145 2.628 -2.908; H -3.152 1.724 -1.781; H -1.825 0.922 -2.632; H -2.483 3.245 0.418; H -0.231 3.709 1.779; H 1.809 2.663 0.421; C -0.827 -2.419 2.182; C -1.983 -2.196 1.385; C -2.838 -3.258 0.780; C -2.153 -0.828 1.253; C -1.068 -0.160 1.955; C -0.273 -1.208 2.542; H -0.433 -3.392 2.441; H -3.711 -2.828 0.289; H -2.292 -3.843 0.034; H -3.191 -3.959 1.539; H -2.979 -0.324 0.772; H -1.121 0.858 2.322; H 0.594 -1.052 3.168"}}, {"species": "In(MeCp)2", "name": "bis(methylcyclopentadienyl)indium", "formula": "C12H14In", "spin": "doublet", "⟨S²⟩_in_ωB97M-V": 0.767, "starts_relaxed": {"by the learned potential": 32, "by DFT, until clearly higher": 4}, "in_PBE0-D3(BJ)": {"bonds_to_the_centre": [{"ligand": "MeCp", "count": 1, "binds": "by 5 of its 5 possible donor atoms", "distances_Å": {"In–C": [2.592, 2.615, 2.638, 2.717, 2.733]}, "sum_of_those_bonds'_orders": 0.99, "ligand's_intrinsic_charge_e": -0.32}, {"ligand": "MeCp", "count": 1, "binds": "by 1 of its 5 possible donor atoms", "distances_Å": {"In–C": [2.474, 2.889, 3.001, 3.468, 3.53]}, "sum_of_those_bonds'_orders": 0.74, "relaxed_force_constant_N_per_m": 7, "ligand's_intrinsic_charge_e": -0.22}], "angles_degrees": {"MeCp–In–MeCp": [110]}, "centre's_charge_e": {"intrinsic": 0.54, "Bader": 0.78}, "centre's_intrinsic_spin_population": 0.34, "dipole_moment_D": 1.01, "highest_filled_level_eV": -5.45, "orbital_gap_eV": 2.02, "zero_point_energy_kJ_per_mol": 575.2, "entropy_at_298_K_J_per_mol_K": 524, "strongest_harmonic_infrared_bands_[cm⁻¹,km/mol]": [[297, 79], [783, 114], [1324, 137], [1521, 106], [3036, 75]], "atoms_Å": "In 0.000 0.000 0.000; C -1.477 -1.407 1.635; C -0.944 -2.317 0.678; C -1.720 -3.100 -0.324; C 0.448 -2.423 0.940; C 0.752 -1.627 2.063; C -0.433 -0.998 2.490; H -2.518 -1.132 1.721; H -2.075 -4.039 0.112; H -2.597 -2.552 -0.672; H -1.111 -3.355 -1.193; H 1.136 -3.060 0.402; H 1.729 -1.509 2.508; H -0.527 -0.315 3.321; C 2.469 2.146 -1.152; C 2.605 1.242 -0.127; C 3.618 0.157 0.006; C 1.637 1.625 0.895; C 0.965 2.808 0.435; C 1.466 3.108 -0.808; H 3.036 2.135 -2.073; H 4.105 -0.038 -0.950; H 3.180 -0.779 0.358; H 4.397 0.434 0.723; H 1.672 1.288 1.923; H 0.207 3.350 0.981; H 1.150 3.928 -1.437"}}, {"species": "MeCp", "name": "methylcyclopentadienyl radical", "formula": "C6H7", "smiles": "CC1=CC=C[CH]1", "spin": "doublet", "⟨S²⟩_in_ωB97M-V": 0.765}], "notes_on_the_results": {"doubts": ["In PBE0-D3(BJ), In(MeCp)2 has a rearranged form, with 1 C–In bond broken, that is about 13 kJ/mol lower. The values are for the intact form."]}, "run_times": ["search over shapes, conformers and spins, with the learned potential OrbMol-v2, 3 runs (13 to 40 atoms): 31 to 611 s each on 4 vCPUs (AMD EPYC).", "PBE0-D3(BJ) relaxations and vibrations, in the DFT code, 2 runs (27 to 40 atoms): 1,004 to 1,807 s each on 16 vCPUs (AMD EPYC, Intel Xeon).", "single points in four functionals, with PBE0's charges and bond orders, in the DFT code, 2 runs (27 to 40 atoms): 184 to 400 s each on 16 vCPUs (AMD EPYC).", "PBE0-D3(BJ) relaxations and vibrations, in the DFT code (13 atoms): 57 s on 4 vCPUs (AMD EPYC).", "single points in four functionals, with PBE0's charges and bond orders, in the DFT code (13 atoms): 67 s on 4 vCPUs (AMD EPYC).", "PBE0 single points without and with spin–orbit coupling, in the DFT code (40 atoms): 39 s on 16 vCPUs (AMD EPYC).", "CCSD(T) in a triple-zeta basis, and MP2 in a quadruple-zeta one, in the DFT code, 2 runs (27 to 40 atoms): 177 to 212 s each on one H200.", "PBE0 single points without and with spin–orbit coupling, in the DFT code (27 atoms): 185 s on 8 vCPUs (AMD EPYC).", "PBE0 single points without and with spin–orbit coupling, in the DFT code (13 atoms): 19 s on 4 vCPUs (AMD EPYC).", "CCSD(T) in a triple-zeta basis, and MP2 in a quadruple-zeta one, in the DFT code (13 atoms): 118 s on 16 vCPUs (AMD EPYC).", "PBE0-D3(BJ) single points of the two unrelaxed fragments, in the DFT code (27 atoms): 22 s on 16 vCPUs (AMD EPYC)."]}